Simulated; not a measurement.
{"formula": "Ag3PaCl8", "space_group": "C222", "property": "band gap", "method": {"name": "HSE06, without phonons or spin–orbit coupling, but for the values that name the coupling", "program": "dft", "known_error": "In our three tests on gaps that end in an empty f level, HSE06 without spin–orbit coupling lay 0 to 1.1 eV above the measured optical gap."}, "notes": ["The change that spin–orbit coupling makes to the gap is from HSE06 made self-consistent with it.", "Coordinates of k are in the reciprocal axes of the conventional cell.", "The remaining notes are on the crystal's structure and ground state.", "Few compounds of Pa have been made, so a missing competing phase is likelier than usual."], "caution": "The crystal's structure or ground state is in some doubt; see the notes after the results.", "values": {"band_gap_eV": 2.65, "gap_type": "indirect, but nearly direct", "valence_top_at": "Γ", "conduction_bottom_at": "zone-boundary point k = (1, 0, 0)", "least_direct_gap_eV": 2.68, "least_direct_gap_at": "Γ", "band_gap_with_spin_orbit_eV": 2.43, "gap_type_with_spin_orbit": "direct, or nearly so", "least_direct_gap_with_spin_orbit_eV": 2.43}, "structure": {"cell": {"a": 9.519, "b": 8.45, "c": 7.925}, "sites": [["Ag", "2a", 0, 0, 0], ["Ag", "4k", 0.25, 0.25, 0.9576], ["Pa", "2d", 0, 0, 0.5], ["Cl", "4g", 0, 0.3026, 0], ["Cl", "4h", 0, 0.2948, 0.5], ["Cl", "8l", 0.2002, -0.0033, 0.7235]], "relaxed_in": "r²SCAN+rVV10", "starting_structure": "a calculated one from the Alexandria database"}, "ground_state": {"method": "r²SCAN+rVV10", "program": "dft", "energy_above_hull_meV_per_atom": 54, "band_gap_eV": 1.31, "band_gap_with_spin_orbit_eV": 1.13, "magnetic_order": "none"}, "notes_on_the_results": {"notes": ["The remaining notes are on the crystal's structure and ground state.", "The crystal's relaxation moved far from the starting structure."]}, "run_times": {"this_property": ["HSE06 single point with band energies, 2 runs (12 atoms, bands at 2 k-points): 58 s (3×3×3 k-mesh) and 5.7 min (64 k-points) on 16 vCPUs (Intel Xeon).", "HSE06+SOC single point with band energies (12 atoms, 3×3×3 k-mesh, bands at 2 k-points): 5.3 min on 32 vCPUs (Intel Xeon).", "Together these used 4.6 vCPU-hours."]}}